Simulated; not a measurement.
{"formula": "Na2BeGeCl6", "space_group": "R3", "property": "effective masses", "method": {"name": "r²SCAN+rVV10 without spin–orbit coupling or phonons, as the bare bands' conductivity masses, averaged over each edge's carriers at 300 K", "program": "The DFT code and BoltzTraP2 26.3.1", "known_error": "We have no test on bands as narrow as its holes', whose masses depend strongly on the functional, and whose real carriers often hop as small polarons, while in our tests the electrons' masses of 12 semiconductors were 8% off HSE06's."}, "notes": ["A carrier's mass is the harmonic mean over directions.", "The distance to the next band is the least at one k-point, among the states within 0.1 eV of the edge.", "Coordinates of k are in the reciprocal axes of the conventional cell.", "The remaining notes are on the crystal's structure and ground state.", "The gap of a halide in r²SCAN+rVV10 is typically 25 to 35% too narrow, by our tests."], "values": {"electron_mass_mₑ": 1.7, "electron_masses_by_direction_mₑ": {"in the ab plane": 2.1, "along c": 1.2}, "electron_density_of_states_mass_mₑ": 3.8, "effective_density_of_conduction_states_at_300_K_per_cm3": 1.8e+20, "conduction_bottom_at": "zone-boundary point k = (0.5, 0, 0.5)", "distance_to_the_next_conduction_band_eV": 0.22, "hole_mass_mₑ": 7.1, "hole_masses_by_direction_mₑ": {"in the ab plane": 12, "along c": 4.0}, "hole_density_of_states_mass_mₑ": 14, "effective_density_of_valence_states_at_300_K_per_cm3": 1.4e+21, "valence_top_at": "near k = (0, 0.39, 1.25)", "distance_to_the_next_valence_band_eV": 1.17}, "structure": {"cell": {"a": 6.512, "c": 19.868}, "sites": [["Na", "3a", 0, 0, 0], ["Na", "3a", 0, 0, 0.4977], ["Be", "3a", 0, 0, 0.2526], ["Ge", "3a", 0, 0, 0.8054], ["Cl", "9b", 0.0203, 0.3058, 0.2529], ["Cl", "9b", 0.0249, 0.6776, 0.4128]], "relaxed_in": "r²SCAN+rVV10", "starting_structure": "a calculated one from the Alexandria database"}, "ground_state": {"method": "r²SCAN+rVV10", "program": "dft", "energy_above_hull_meV_per_atom": 44, "magnetic_order": "none"}, "run_times": {"this_property": ["r²SCAN+rVV10 single point with band energies, 2 runs (10 atoms, 50 k-points): 6 s (bands at 1 k-point) and 19 s (bands at 43 k-points) on 4 vCPUs (Intel Xeon).", "r²SCAN+rVV10 single point with band energies, 4 runs (10 atoms, 50 k-points): from 11 s to 18 s (both of those: bands at 320 k-points) on 16 vCPUs, summing to 55 s.", "BoltzTraP2, band interpolation and Boltzmann transport (10 atoms, 4 bands, 557 irreducible k-points): 6 s on 4 vCPUs (Intel Xeon).", "Together these used 17 vCPU-minutes."]}}